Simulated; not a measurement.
{"formula": "FeTa2S6", "space_group": "Cm", "property": "lattice thermal conductivity", "of": {"temperature_K": 600}, "method": {"name": "the phonons' Boltzmann equation with three-phonon, four-phonon and isotope scattering, and wave-like tunnelling between branches, on forces from r²SCAN+rVV10", "program": "The DFT code, phono3py 4.13 and FourPhonon 1.3, with our own scripts for the force constants", "known_error": "In our test of r²SCAN+rVV10 near 300 K on 14 crystals of layers or chains, and none of molecules, it was typically a factor of 1.4 from the measured value, and mostly too high."}, "notes": ["The conductivity is a mean over directions, for the perfect lattice as it is at 0 K, whether or not that survives to this temperature.", "The force constants were fitted to the forces in 158 randomly displaced supercells, with Born charges found by perturbation theory with r²SCAN.", "Across weak bonds the value is the least sure: in three layered crystals, other random supercells moved it by 11 to 24%, and the ratio of the best direction to the worst by up to 37%.", "The strongest bonds set the cubic forces' share, which says little of a loosely held atom.", "The carriers' medians are weighted by the heat that each mode carries, and that of the free path needn't be the product of the other two. These medians follow whichever modes still carry the heat, so more scattering can raise them.", "The carriers' speed along a direction is only its part that way, and the figures that name no direction are of the mean.", "Branches are counted from the lowest at each wavevector.", "The phonons' mesh has 990 wavevectors, and a listed mode's share of the heat is that of all its equivalent wavevectors together. The modes nearest Γ also stand for the longer waves that the mesh misses, so their shares, and those of the lowest frequencies, depend on the mesh.", "Tunnelling between branches is in the conductivity, and is left out of the shares of the heat and of the medians.", "The grains' walls are taken to scatter every phonon. The values by axis within one grain include tunnelling.", "The crystal is taken as perfectly ordered, and any mixing of its elements on one kind of site, as in a solid solution, would usually lower the conductivity, and greatly if their masses differ widely.", "An element's sites are numbered in the order in which the structure lists them.", "Wavevectors q are in the reciprocal axes of the conventional cell.", "The values leave out spin–orbit coupling.", "The remaining notes are on the crystal's structure and ground state.", "The gap in r²SCAN+rVV10 is typically 20 to 30% too narrow, by our tests."], "structure": {"cell": {"a": 5.59, "b": 9.678, "c": 6.384, "beta": 106.78}, "sites": [["Fe", "2a", 0, 0, 0], ["Ta", "4b", -0.0003, 0.3333, 0.0004], ["S", "2a", 0.6031, 0, 0.7535], ["S", "2a", 0.7646, 0, 0.2456], ["S", "4b", 0.0765, 0.1582, 0.754], ["S", "4b", 0.2392, 0.1582, 0.2468]], "relaxed_in": "r²SCAN+rVV10", "starting_structure": "a calculated one, made by putting other elements into a structure from the Materials Project or the Crystallography Open Database and relaxing it with the learned potential PET-OMat"}, "values": {"conductivity_W_per_m_K": 10, "conductivity_by_axis_W_per_m_K": {"a": 15, "b": 15, "c": 2.7}, "principal_conductivities_W_per_m_K": [1.5, 15, 15], "isotopically_pure_conductivity_W_per_m_K": 11, "conductivity_in_100_nm_grains_W_per_m_K": 5.6, "conductivity_by_axis_within_one_100_nm_grain_W_per_m_K": {"a": 8.0, "b": 7.9, "c": 1.4}, "frequency_below_which_heat_is_carried_in_100_nm_grains_cm-1": {"50%": 63, "90%": 136}, "percent_of_heat_by_the_lowest_three_branches_in_100_nm_grains": 78, "lattice_thermal_diffusivity_mm2_per_s": 4.8, "isochoric_heat_capacity_MJ_per_m3_K": 2.17, "heat_carriers": {"median_free_path_nm": 76, "median_speed_km_per_s": 2.9, "median_lifetime_ps": 21, "percent_of_heat_capacity_that_carries_half_the_heat": 1.2}, "heat_carriers_along_the_best_direction": {"median_speed_km_per_s": 2.7, "median_lifetime_ps": 20, "percent_of_heat_capacity_that_carries_half_the_heat": 0.74}, "heat_carriers_along_the_worst_direction": {"median_speed_km_per_s": 1.5, "median_lifetime_ps": 54, "percent_of_heat_capacity_that_carries_half_the_heat": 0.11}, "frequency_below_which_heat_is_carried_cm-1": {"50%": 50, "90%": 109}, "percent_of_heat_by_frequency_cm-1": {"0 to 40": 35, "40 to 60": 27, "60 to 80": 19, "80 to 100": 6, "100 to 120": 6, "120 to 140": 3, "over 140": 5}, "percent_of_heat_by_branch": {"1": 23, "2": 23, "3": 40, "4": 7, "5": 4, "6": 1, "7 to 27": 3}, "modes_that_carry_the_most_heat": [{"branch": 3, "at": "q = (0, 1/5, 1/9)", "equivalent_wavevectors": 4, "frequency_cm-1": 38, "speed_km_per_s": 5.1, "lifetime_ps": 64, "percent_of_heat": 3.0}, {"branch": 3, "at": "q = (0, 1/5, 0)", "equivalent_wavevectors": 2, "frequency_cm-1": 37, "speed_km_per_s": 5.3, "lifetime_ps": 81, "percent_of_heat": 2.6}, {"branch": 3, "at": "q = (1/11, 0, −1/9)", "equivalent_wavevectors": 2, "frequency_cm-1": 31, "speed_km_per_s": 5.3, "lifetime_ps": 83, "percent_of_heat": 2.2}, {"branch": 3, "at": "q = (1/11, 1/5, −1/9)", "equivalent_wavevectors": 4, "frequency_cm-1": 47, "speed_km_per_s": 5.2, "lifetime_ps": 45, "percent_of_heat": 2.0}, {"branch": 3, "at": "q = (1/11, 1/5, 0)", "equivalent_wavevectors": 4, "frequency_cm-1": 48, "speed_km_per_s": 5.2, "lifetime_ps": 42, "percent_of_heat": 2.0}, {"branch": 3, "at": "q = (1/11, 0, 0)", "equivalent_wavevectors": 2, "frequency_cm-1": 30, "speed_km_per_s": 5.4, "lifetime_ps": 62, "percent_of_heat": 1.6}, {"branch": 3, "at": "q = (1/11, 0, 1/9)", "equivalent_wavevectors": 2, "frequency_cm-1": 32, "speed_km_per_s": 4.9, "lifetime_ps": 88, "percent_of_heat": 1.6}, {"branch": 2, "at": "q = (0, 1/5, 0)", "equivalent_wavevectors": 2, "frequency_cm-1": 22, "speed_km_per_s": 3.1, "lifetime_ps": 110, "percent_of_heat": 1.3}], "heat_capacity_weighted_anharmonic_linewidth_percent_of_frequency": 1.2, "cubic_forces_at_classical_thermal_displacements_percent_of_harmonic": 19, "four_phonon_percent_of_heat_carrying_phonons_scattering": 4, "tunnelling_percent_of_conductivity": 1}, "ground_state": {"method": "r²SCAN+rVV10", "program": "dft", "energy_above_hull_meV_per_atom": 42, "magnetic_order": "none"}, "notes_on_the_results": {"notes": ["The direction of the lowest principal value lies along the normal to a and b.", "The conductivity would be 5% higher without four-phonon scattering, and 11% lower in the relaxation-time approximation.", "Our own correction for the longest sound waves, which phono3py's mesh samples poorly, gives 10% of the conductivity.", "By the fitted force constants, the lowest optical mode at Γ is 107 cm⁻¹, with 85% of its kinetic energy on Ta and 15% on S; and the lowest mode of the waves that double the cell, at q = (0, 0, 1/2), is 22 cm⁻¹, moving the atoms mostly along b, with 60% of its kinetic energy on Ta and 31% on S (10% on S4 and 10% on S3). Under 40 cm⁻¹ the fit can be off by tens of cm⁻¹, and can hide a weak instability. A mode can be low because its atoms are heavy, so these shares needn't show which atom is held most loosely.", "A separate calculation of its harmonic spectrum, by frozen waves, found no imaginary mode at its own wavevectors."]}, "run_times": {"this_property": ["Drawing of randomly displaced supercells: 2 s on 4 vCPUs (AMD EPYC).", "r²SCAN+rVV10 single point, 140 runs: from 6 s (27 atoms, 18 k-points) to 19 s (45 atoms, 18 k-points) on 16 vCPUs, summing to 23 min.", "r²SCAN+rVV10 single point, 22 runs (27 atoms): from 12 s to 18 s (both of those: 12 k-points) on 4 vCPUs (AMD EPYC), summing to 5.7 min.", "r²SCAN DFPT permittivity and Born charges with their ground state (9 atoms, 180 k-points, further k-points of its own for the field's response): 31 s on 16 vCPUs (AMD EPYC).", "phono3py and FourPhonon, phonon Boltzmann transport with three-phonon scattering and randomly sampled four-phonon processes, after a fit of force constants to given forces (9 atoms, 990 three-phonon q-points): 6.1 min on 16 vCPUs (AMD EPYC).", "Together these used 8.2 vCPU-hours."]}}